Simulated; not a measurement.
{"formula": "Cs2CoSiO4", "space_group": "Cmc2_1", "property": "magnetic ground state among collinear orders", "method": {"name": "r²SCAN+U (U = 2.3 eV on Co)", "program": "dft", "known_error": "On oxides and halides with a U in our tests, it told rightly whether a magnet has a net moment or is an antiferromagnet in 158 of 184, missed measured ordered moments by 0.3 μB on average, and gave an order to 10 of 11 that really have none. Its competing phases and elements may have used one too. Put on one zero, their energies agreed within 0.13 meV per atom in nine of ten, but about one magnetic run in fifty ended in another state."}, "notes": ["The moments are spins alone, and a site's is that within a sphere whose radius is about 0.4 of its atom's shortest bond.", "A label such as O1 counts that element's sites, in the structure's order.", "In our tests on oxides, the gap in r²SCAN with a U missed measured ones by 0.5 eV on average, and was about as often too wide as too narrow."], "caution": "Some of these results are doubtful; see the notes after them.", "structure": {"cell": {"a": 5.84, "b": 12.488, "c": 8.148}, "sites": [["Cs", "4a", 0, 0.0742, 0], ["Cs", "4a", 0, 0.4068, 0.8536], ["Co", "4a", 0, 0.2069, 0.5788], ["Si", "4a", 0, 0.3025, 0.2929], ["O", "4a", 0, 0.1731, 0.3347], ["O", "4a", 0, 0.3554, 0.479], ["O", "8b", 0.2277, 0.3408, 0.1925]], "relaxed_in": "r²SCAN+U (U = 2.3 eV on Co)", "starting_structure": "a measured one from the Crystallography Open Database"}, "values": {"magnetic_order": "antiferromagnetic", "kind_of_order_is_decided_in_this_method": true, "net_moment_μB_per_formula_unit": 0.0, "site_moments_μB": {"Co": [2.47, -2.47], "O1": [0.05, -0.05], "O2": [0.05, -0.05], "O3": [0.04, -0.04]}, "list_of_orders": [{"order": "the ground state's order (spins opposed in half of the Co–Co pairs at 5.13 Å, all at 5.84 Å and none at 6.58 Å)", "energy_meV_per_magnetic_atom": -2.5}, {"order": "spins opposed in half of the Co–Co pairs at 5.13 Å, all at 5.84 Å and half at 6.58 Å", "energy_meV_per_magnetic_atom": -2.4}, {"order": "spins opposed in half of the Co–Co pairs at 5.13 Å, all at 5.84 Å and all at 6.58 Å", "energy_meV_per_magnetic_atom": -2.3}, {"order": "spins opposed in all of the Co–Co pairs at 5.13 Å, none at 5.84 Å and all at 6.58 Å", "energy_meV_per_magnetic_atom": -1.7}, {"order": "parallel spins", "energy_meV_per_magnetic_atom": 0}]}, "ground_state": {"method": "r²SCAN+U", "program": "dft", "energy_above_hull_meV_per_atom": 0}, "notes_on_the_results": {"notes": ["By their coarse meshes of k-points, the list's energies can be several meV off.", "Spins are opposed in half of the Co–Co pairs at 5.13 Å and in all at 5.84 Å. The spins form (110) layers 2.2 to 3.1 Å apart, two up and two down.", "This is the lowest state found from ten collinear starts. The list's distances and energies, per Co, are from rougher runs with fewer k-points, on the structure relaxed from parallel spins. With the full k-points, and relaxed only where that promised a gain, this state lies 2.5 meV per Co below parallel spins. Relaxing this order promised next to no gain, so its structure is the one to which the parallel start relaxed. The list leaves out further states, from −1.6 up.", "The electrons with a U may settle in several states, and this is the lowest that a search found in this cell."]}}